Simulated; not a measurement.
{"formula": "Sc3Ta2NbC6", "space_group": "C2/m", "property": "band gap", "method": {"name": "HSE06, without phonons or spin–orbit coupling, but for the values that name the coupling", "program": "dft", "known_error": "In our tests HSE06 closed several narrow gaps, of up to 0.3 eV, and an optical one of 0.75 eV. A zero can also be false where the real crystal has a lower symmetry."}, "values": {"band_gap_eV": 0.0, "band_gap_with_spin_orbit_eV": 0.0}, "structure": {"cell": {"a": 5.536, "b": 9.59, "c": 5.612, "beta": 109.24}, "sites": [["Sc", "2a", 0, 0, 0], ["Sc", "4g", 0, 0.3337, 0], ["Ta", "4h", 0, 0.1667, 0.5], ["Nb", "2d", 0, 0.5, 0.5], ["C", "4i", 0.2435, 0, 0.7345], ["C", "8j", 0.2455, 0.3327, 0.7344]], "relaxed_in": "r²SCAN", "starting_structure": "a calculated one from the Alexandria database"}, "ground_state": {"method": "r²SCAN", "program": "dft", "energy_above_hull_meV_per_atom": 1, "band_gap_eV": 0.0, "band_gap_with_spin_orbit_eV": 0.0, "magnetic_order": "none"}, "notes_on_the_results": {"notes": ["When HSE06 is made self-consistent with spin–orbit coupling, there is still no gap."]}, "run_times": {"this_property": ["HSE06 single point with band energies (12 atoms, 5×5×5 k-mesh, bands at 7 k-points): 27 s on 16 vCPUs (AMD EPYC).", "r²SCAN+SOC single point with band energies (12 atoms, 192 k-points, with a search for the band edges over many further k-points): 31 s on 16 vCPUs (AMD EPYC).", "HSE06+SOC single point with band energies (12 atoms, 5×5×5 k-mesh, bands at 4 k-points): 4.0 min on 16 vCPUs (AMD EPYC).", "Together these used 79 vCPU-minutes."]}}